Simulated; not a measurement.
{"formula": "CsTlGeTe5", "space_group": "I4/mcm", "property": "electric field gradients and quadrupole couplings", "method": {"name": "r²SCAN+rVV10", "program": "dft", "known_error": "In our tests on 74 crystals, 83 quadrupole couplings of various elements lay typically 10% from the measured ones, and within 25% four times in five, though small ones can be far off."}, "notes": ["The gradients are for atoms at rest. Vzz is the tensor's principal value of largest size. A coupling is the size of eQVzz/h, for the isotope's tabulated quadrupole moment Q (Stone, IAEA, INDC(NDS)-0833, 2021). A site's number counts its element's sites in the structure's order.", "Spin–orbit coupling is left out, which can move the gradients at and beside Tl and Te. In our tests it moved some heavy elements' by next to nothing, and Bi's in Bi₂Se₃ by over half.", "We haven't compared a gradient at Tl with measurement, so the known error doesn't cover it.", "The remaining notes are on the crystal's structure and ground state.", "The ground state's two gaps alone don't show whether spin–orbit coupling has inverted the bands."], "caution": "The crystal's structure or ground state is in some doubt; see the notes after the results.", "structure": {"cell": {"a": 8.499, "c": 15.346}, "sites": [["Cs", "4c", 0, 0, 0], ["Tl", "4a", 0, 0, 0.25], ["Ge", "4b", 0, 0.5, 0.25], ["Te", "4d", 0, 0.5, 0], ["Te", "16l", 0.1725, 0.6725, 0.1467]], "relaxed_in": "r²SCAN+rVV10", "starting_structure": "a calculated one, made by putting other elements into a structure from the Materials Project or the Crystallography Open Database and relaxing it with the learned potential PET-OMat"}, "values": {"sites": {"Cs": {"Vzz_1e21_V_per_m2": 0.76, "asymmetry": 0.0, "Vzz_axis": "along c (towards a neighbouring Tl)", "isotope": "133Cs", "quadrupole_coupling_size_MHz": 0.063, "highest_NQR_line_MHz": 0.014}, "Tl": {"Vzz_1e21_V_per_m2": 6.95, "asymmetry": 0.0}, "Ge": {"Vzz_1e21_V_per_m2": -1.35, "asymmetry": 0.0, "isotope": "73Ge", "quadrupole_coupling_size_MHz": 6.38, "highest_NQR_line_MHz": 1.06}, "Te1": {"Vzz_1e21_V_per_m2": -94.7, "asymmetry": 0.02}, "Te2": {"Vzz_1e21_V_per_m2": -49.0, "asymmetry": 0.45}}}, "ground_state": {"method": "r²SCAN+rVV10", "program": "dft", "energy_above_hull_meV_per_atom": 0, "magnetic_order": "none"}, "notes_on_the_results": {"notes": ["The remaining notes are on the crystal's structure and ground state.", "In r²SCAN+rVV10, a gap as narrow as this crystal's is often half the real one, or less."]}, "run_times": {"this_property": ["r²SCAN+rVV10 single point with electric field gradients (16 atoms, 75 k-points): 45 s on 4 vCPUs (Intel Xeon)."]}}